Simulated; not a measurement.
{"formula": "MgAg3ZnGa", "space_group": "P2_1/m", "property": "electric field gradients and quadrupole couplings", "method": {"name": "r²SCAN", "program": "dft", "known_error": "In our tests on 74 crystals, 83 quadrupole couplings of various elements lay typically 10% from the measured ones, and within 25% four times in five, though small ones can be far off."}, "notes": ["The gradients are for atoms at rest. Vzz is the tensor's principal value of largest size. A coupling is the size of eQVzz/h, for the isotope's tabulated quadrupole moment Q (Stone, IAEA, INDC(NDS)-0833, 2021). A site's number counts its element's sites in the structure's order."], "caution": "Some of these results are doubtful; see the notes after them.", "structure": {"cell": {"a": 7.702, "b": 2.964, "c": 9.25, "beta": 104.79}, "sites": [["Mg", "2e", 0.0684, 0.25, 0.356], ["Ag", "2e", 0.2136, 0.25, 0.8519], ["Ag", "2e", 0.7161, 0.25, 0.3928], ["Ag", "2e", 0.855, 0.25, 0.8987], ["Zn", "2e", 0.4668, 0.25, 0.1166], ["Ga", "2e", 0.5926, 0.25, 0.6398]], "relaxed_in": "r²SCAN", "starting_structure": "a calculated one from the Alexandria database"}, "values": {"sites": {"Mg": {"Vzz_1e21_V_per_m2": -0.58, "asymmetry": 0.33, "isotope": "25Mg", "quadrupole_coupling_size_MHz": 2.81, "highest_NQR_line_MHz": 0.824}, "Ag1": {"Vzz_1e21_V_per_m2": 2.85, "asymmetry": 0.88}, "Ag2": {"Vzz_1e21_V_per_m2": -3.0, "asymmetry": 0.26}, "Ag3": {"Vzz_1e21_V_per_m2": -0.91, "asymmetry": 0.76}, "Zn": {"Vzz_1e21_V_per_m2": -1.88, "asymmetry": 0.77, "isotope": "67Zn", "quadrupole_coupling_size_MHz": 5.54, "highest_NQR_line_MHz": 1.52}, "Ga": {"Vzz_1e21_V_per_m2": -3.53, "asymmetry": 0.75, "Vzz_axis": "at 48° to its shortest bond (to Ag)", "isotope": "69Ga", "quadrupole_coupling_size_MHz": 14.6, "highest_NQR_line_MHz": 7.95}}}, "ground_state": {"method": "r²SCAN", "program": "dft", "energy_above_hull_meV_per_atom": 52, "magnetic_order": "none"}, "notes_on_the_results": {"notes": ["At Ga, a coarser mesh of k-points changes the gradient by 6%.", "By Löwdin's projections, Ga's p orbital along the axis of Vzz holds 1.09 electrons, and the two across it 0.81 each on average. These counts move charge from anions to cations, so they compare only between sites with like neighbours, and to about 0.03 electron. In our tests such counts followed large changes of a gradient, but not always those of about 10%.", "At Mg, Ag1, Ag2, Ag3 and Zn, a coarser mesh of k-points may change the gradient by up to a quarter, or by 0.04 × 10²¹ V/m² where it is small.", "Where the asymmetry is near 1, Vzz's sign and axis say little."]}, "run_times": {"this_property": ["r²SCAN single point with electric field gradients, 2 runs (12 atoms): 17 s (440 k-points) and 34 s (924 k-points) on 16 vCPUs.", "r²SCAN single point (12 atoms, 440 k-points): 24 s on 16 vCPUs (AMD EPYC).", "Together these used 20 vCPU-minutes."]}}